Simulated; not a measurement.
{"formula": "YSc2PtGa3Ge2", "space_group": "Amm2", "property": "optical response and colour of a metal", "method": {"name": "r²SCAN", "program": "dft", "known_error": "In our tests on 21 metals, its reflectance near 633 nm missed the measured one by 4 percentage points in the median, but by 19 to 28 in copper, TiN and AuAl₂, and in an earlier test by 38 in VN."}, "notes": ["The spectrum is that of independent particles, without local fields or spin–orbit coupling. The free electrons' damping isn't calculated, but taken as 0.1 eV. The transitions between bands are smeared by 0.1 eV, and their lifetimes, which would smooth peaks and dips, are left out.", "A reflectance is a flat surface's at normal incidence, and the colour is that of its mirror reflection in daylight. They and ε are means over polarisations. The film is free-standing and has that mean ε, and the sunlight is AM1.5G. The sphere is far smaller than the wavelength, and a value for a range is a mean over photon energy.", "The lowest plasmon is taken as the first energy at which ε₁ rises through zero with an ε₂ under 2, or under 5 if that zero is sharp. The strongest peak of energy loss can lie far higher. Over 8 eV ε₁ often grazes zero, so the plasmon can be many eV wide, and another zero could have counted. Its energy hasn't been tested against measurement."], "structure": {"cell": {"a": 4.105, "b": 12.037, "c": 6.661}, "sites": [["Y", "2a", 0, 0, 0], ["Sc", "4d", 0, 0.208, 0.3809], ["Pt", "2a", 0, 0, 0.5644], ["Ga", "2b", 0.5, 0, 0.3336], ["Ga", "4e", 0.5, 0.1194, 0.6953], ["Ge", "4e", 0.5, 0.1736, 0.0844]], "relaxed_in": "r²SCAN", "starting_structure": "a calculated one from the Open Quantum Materials Database"}, "values": {"unscreened_plasma_energy_of_free_electrons_eV": 3.09, "least_unscreened_plasma_energy_over_polarisations_eV": 2.91, "polarisation_of_plasmon_and_onset": "along b", "lowest_plasmon_eV": 15.29, "interband_onset_eV": null, "reflectance_percent": {"450 nm": 55, "550 nm": 53, "633 nm": 52, "650 nm": 52}, "permittivity_at_633_nm": {"ε1": 8.2, "ε2": 22}, "interband_ε2": {"0.5 eV": 54, "0.75 eV": 19, "1 eV": 18, "1.25 eV": 21, "1.5 eV": 21, "2 eV": 21, "3 eV": 18, "5 eV": 9.1}, "colour_CIELAB": {"L*": 77, "a*": -1, "b*": -2, "C*": 2}, "sunlight_absorbed_by_an_opaque_piece_percent": 47, "daylight_through_a_10_nm_film_percent": 19, "width_of_hyperbolic_range_eV": 0.0, "absorption_of_a_small_sphere_in_water_um2_per_um3": {"400 to 700 nm": 11, "700 to 1350 nm": 4.2}, "mean_interband_ε2_from_800_to_2500_nm": 23}, "ground_state": {"method": "r²SCAN", "program": "dft", "energy_above_hull_meV_per_atom": 11, "magnetic_order": "none"}, "notes_on_the_results": {"notes": ["The free electrons' plasma energy is 3.09 eV (2.9 along a, 3.3 along b and 3.0 along c). The plasmon is given for light polarised along b, where the crystal conducts best. That polarisation's ε₁ first rises through zero at 0.95 eV, but with an ε₂ of 22 that is too damped to count as a plasmon. The lowest zero that is sharp, or has little loss, is the plasmon at 15.29 eV.", "Up to 8 eV, the mean ε₂ of the transitions between bands has a local peak of 25 at 1.8 eV. For light polarised along b, the ε₂ of the transitions between bands is already over 1 at 0.3 eV, the lowest energy that is looked at, so no onset is given. A clear window, in which it stays under 1 just above the plasmon, is looked for only where the plasmon lies under 5 eV.", "At 633 nm, depending on the polarisation, it reflects 51% along a, 56% along b and 48% along c, a contrast of 8 points.", "The absorption of a small sphere of it in water has no strong, clear peak between 0.5 and 5 eV, but rises to 58 μm² per μm³ by 5 eV. The sphere's plasmon needs ε₁ near −3.5 and a small ε₂.", "From 2.66 eV to 3.80 eV, ε₁ is negative for one polarisation and positive for another, and that is the widest of several such stretches. But to count as hyperbolic it has to be larger in size than ε₂ in both, and no such range is 0.05 eV wide. Within that stretch it comes nearest at 3.04 eV, where ε is 3.1 + 13i along a, −3.7 + 17i along b and −1.4 + 22i along c."]}, "run_times": {"this_property": ["r²SCAN single point with independent-particle optics (9 atoms, 420 k-points, 210-point k-mesh for the optics, 130 bands, k·p interpolation between the k-points): 1.9 min on 4 vCPUs (AMD EPYC)."]}}